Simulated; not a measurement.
{"material": "Cu(111) on BP(110) (zinc blende structure)", "family": "metal films on covalent crystals", "design": {"metal": "Cu(111)", "substrate": "BP(110)"}, "interface": "Cu(111) on BP(110) (zinc blende structure)", "metal_structure": "fcc", "model": "A clean film on a clean face, at 0 K. It is strained to a common cell with at least six of its atoms to a layer, and never to a smaller one or a multiple of that, even where the two lattices match, so it usually meets the face at many different sites. The work of adhesion is the work to part them, or twice the metal's surface energy if that is less. The contact angle follows from it by the Young–Dupré equation.", "method": "r²SCAN+rVV10 with PAW at 450 eV, in the DFT code. The learned potential PET-MAD searched for the face's reconstruction and the film's placing, and DFT relaxed the lowest that it found, with the ceramic's lower half held and the film's outer layers rigid. There is no dipole correction. Each material's crystal and surface energy, and an insulator's band edges, were calculated once beforehand, and aren't among this design's timed runs.", "check_against_measurements": {"summary": "This method failed its check. The work of adhesion was compared with published wetting, mostly read at second hand. Nearly all is of liquid drops, whose works were divided by 0.78, the median ratio of the liquids' measured tensions to the calculated surface energies. On 27 pairs, changes were 0.65 J/m² off, where 0.45 was allowed and predicting none gives 0.61, and the values were 0.7 J/m² too high on average, perhaps because the measured faces were oxidised. Changes of metal on one crystal were 0.44 off, against 0.70, and changes of crystal 0.92, against 0.36. The angle was not scored, and the height and the barrier are unchecked. Only six of the listed crystals were compared, and no film of Sb, Bi or a compound.", "properties": {}}, "work_of_adhesion_J_per_m2": 2.36, "work_to_part_J_per_m2": 2.36, "work_to_part_before_sides_relax_J_per_m2": 3.08, "work_to_part_by_PET_MAD_J_per_m2": 2.06, "given_back_as_sides_relax_J_per_m2": {"film": 0.04, "ceramic": 0.68}, "contact_angle_degrees": 74, "metal_surface_energy_J_per_m2": 1.85, "ceramic_surface_energy_mean_of_both_faces_J_per_m2": 2.31, "first_layer_above_highest_ceramic_atom_angstrom": 1.91, "first_layer_to_nearest_ceramic_atom": {"Cu–B": {"least_angstrom": 2.11, "mean_angstrom": 2.64, "film_atoms": 8, "film_atoms_near_the_least": 3, "near_means_within_angstrom": 0.35}, "Cu–P": {"least_angstrom": 2.26, "mean_angstrom": 2.43, "film_atoms": 8, "film_atoms_near_the_least": 7, "near_means_within_angstrom": 0.35}}, "in_the_top_angstrom_of_a_cell_of_the_bare_face": "1 P and 1 B", "area_angstrom2": 43.5, "film_principal_strains": [0.0387, -0.0459], "angle_as_laid_between_film_shortest_in_plane_bond_and_face_shortest_repeat_degrees": 0.0, "k_mesh": [6, 3, 1], "electron_barrier_with_HSE06_edges_eV": 1.31, "ceramic_HSE06_gap_on_its_mesh_eV": 1.99, "barrier_range_over_the_middle_atoms_eV": 0.19, "barrier_definition": "The bulk's HSE06 conduction edge, lined up on the electrostatic potential at the slab's middle atoms, less the slab's r²SCAN+rVV10 Fermi level. The range is the span of those atoms' line-ups. That span is between single sites of a thin, relaxed slab, and isn't the mean's error. In 173 test designs the innermost atoms alone moved the mean by at most about 0.25 eV.", "bulk_HSE06_and_r2SCAN_edges_seconds_on_16_CPUs": 7, "structure_relaxed_by_PET_MAD": {"cell_angstrom": [[0.0, 4.53, 0.0], [-9.61, 0.0, 0.0], [0.0, 0.0, 27.271]], "elements": ["B", "B", "B", "P", "P", "P", "B", "B", "B", "P", "P", "P", "B", "B", "B", "P", "P", "P", "B", "B", "B", "P", "P", "P", "B", "B", "B", "P", "P", "P", "B", "B", "B", "P", "P", "P", "Cu", "Cu", "Cu", "Cu", "Cu", "Cu", "Cu", "Cu", "Cu", "Cu", "Cu", "Cu", "Cu", "Cu", "Cu", "Cu", "Cu", "Cu", "Cu", "Cu", "Cu", "Cu", "Cu", "Cu", "Cu", "Cu", "Cu", "Cu", "Cu", "Cu", "Cu", "Cu"], "positions_angstrom": [[-4.804, 2.015, 5.973], [-1.601, 2.015, 5.973], [-8.008, 2.015, 5.973], [-6.406, 1.071, 5.5], [-3.203, 1.071, 5.5], [-9.609, 1.071, 5.5], [-6.406, 4.529, 7.23], [-3.203, 4.529, 7.23], [-9.61, 4.529, 7.23], [-4.805, 3.426, 7.231], [-1.601, 3.426, 7.231], [-8.008, 3.426, 7.231], [-4.805, 2.265, 8.842], [-1.602, 2.265, 8.842], [-8.008, 2.265, 8.842], [-6.406, 1.132, 8.842], [-3.203, 1.132, 8.842], [0.0, 1.132, 8.842], [-6.407, -0.0, 10.449], [-3.203, -0.001, 10.45], [-0.0, 0.006, 10.45], [-4.806, 3.396, 10.439], [-1.606, 3.399, 10.452], [-8.006, 3.4, 10.452], [-4.805, 2.223, 11.999], [-1.618, 2.249, 12.041], [-7.993, 2.25, 12.042], [-6.402, 1.127, 12.077], [-3.21, 1.126, 12.078], [-0.001, 1.167, 12.059], [-6.377, 4.485, 13.621], [-3.235, 4.484, 13.624], [-9.612, 4.496, 13.532], [-4.807, 3.332, 13.611], [-1.597, 3.417, 13.659], [-8.015, 3.419, 13.66], [-2.414, 4.685, 15.603], [-1.202, 2.352, 15.62], [-4.797, 4.707, 15.496], [-3.606, 2.354, 15.508], [-7.181, 4.686, 15.604], [-5.989, 2.353, 15.51], [-9.602, 4.682, 15.618], [-8.394, 2.351, 15.621], [-2.406, 1.554, 17.653], [-1.197, 3.822, 17.666], [-4.799, 1.537, 17.633], [-3.603, 3.801, 17.636], [-7.193, 1.555, 17.654], [-5.995, 3.801, 17.636], [-9.605, 1.558, 17.659], [-8.401, 3.822, 17.667], [-2.398, 2.972, 19.715], [-1.196, 0.707, 19.715], [-4.8, 2.972, 19.715], [-3.599, 0.707, 19.715], [-7.202, 2.972, 19.715], [-6.001, 0.707, 19.715], [-9.605, 2.972, 19.715], [-8.404, 0.707, 19.715], [-2.398, 4.482, 21.771], [-1.196, 2.217, 21.771], [-4.8, 4.482, 21.771], [-3.599, 2.217, 21.771], [-7.202, 4.482, 21.771], [-6.001, 2.217, 21.771], [-9.605, 4.482, 21.771], [-8.404, 2.217, 21.771]]}, "structure_relaxed_by_DFT": {"cell_angstrom": [[0.0, 4.53, 0.0], [-9.61, 0.0, 0.0], [0.0, 0.0, 27.271]], "elements": ["B", "B", "B", "P", "P", "P", "B", "B", "B", "P", "P", "P", "B", "B", "B", "P", "P", "P", "B", "B", "B", "P", "P", "P", "B", "B", "B", "P", "P", "P", "B", "B", "B", "P", "P", "P", "Cu", "Cu", "Cu", "Cu", "Cu", "Cu", "Cu", "Cu", "Cu", "Cu", "Cu", "Cu", "Cu", "Cu", "Cu", "Cu", "Cu", "Cu", "Cu", "Cu", "Cu", "Cu", "Cu", "Cu", "Cu", "Cu", "Cu", "Cu", "Cu", "Cu", "Cu", "Cu"], "positions_angstrom": [[-4.804, 2.015, 5.973], [-1.601, 2.015, 5.973], [-8.008, 2.015, 5.973], [-6.406, 1.071, 5.5], [-3.203, 1.071, 5.5], [-9.609, 1.071, 5.5], [-6.406, 4.529, 7.23], [-3.203, 4.529, 7.23], [-9.61, 4.529, 7.23], [-4.805, 3.426, 7.231], [-1.601, 3.426, 7.231], [-8.008, 3.426, 7.231], [-4.805, 2.265, 8.842], [-1.602, 2.265, 8.842], [-8.008, 2.265, 8.842], [-6.406, 1.132, 8.842], [-3.203, 1.132, 8.842], [0.0, 1.132, 8.842], [-6.407, 0.003, 10.448], [-3.203, 0.003, 10.448], [-0.0, 0.008, 10.449], [-4.805, 3.406, 10.436], [-1.606, 3.408, 10.448], [-8.005, 3.408, 10.448], [-4.805, 2.232, 11.989], [-1.616, 2.256, 12.029], [-7.994, 2.256, 12.03], [-6.4, 1.137, 12.065], [-3.21, 1.136, 12.065], [-0.0, 1.173, 12.05], [-6.375, 4.496, 13.602], [-3.234, 4.496, 13.603], [-9.61, 4.504, 13.518], [-4.805, 3.343, 13.593], [-1.598, 3.428, 13.634], [-8.013, 3.429, 13.635], [-2.414, 4.667, 15.582], [-1.211, 2.349, 15.581], [-4.8, 4.68, 15.507], [-3.613, 2.326, 15.474], [-7.186, 4.667, 15.583], [-5.986, 2.327, 15.475], [-9.605, 4.681, 15.616], [-8.389, 2.35, 15.583], [-2.405, 1.536, 17.621], [-1.198, 3.802, 17.633], [-4.799, 1.526, 17.619], [-3.604, 3.779, 17.604], [-7.194, 1.537, 17.621], [-5.996, 3.779, 17.604], [-9.604, 1.55, 17.623], [-8.401, 3.802, 17.634], [-2.397, 2.957, 19.674], [-1.195, 0.692, 19.674], [-4.799, 2.957, 19.674], [-3.598, 0.692, 19.674], [-7.201, 2.957, 19.674], [-6.0, 0.692, 19.674], [-9.604, 2.957, 19.674], [-8.402, 0.692, 19.674], [-2.397, 4.467, 21.73], [-1.195, 2.202, 21.73], [-4.799, 4.467, 21.73], [-3.598, 2.202, 21.73], [-7.201, 4.467, 21.73], [-6.0, 2.202, 21.73], [-9.604, 4.467, 21.73], [-8.403, 2.202, 21.73]]}, "run_times": ["search of a film's placings with PET-MAD (68 atoms): 50 s on 16 vCPUs (AMD EPYC).", "r²SCAN+rVV10 relaxation of a slab, 5 runs (32 to 68 atoms): 25 to 349 s each on 16 vCPUs (AMD EPYC, Intel Xeon).", "r²SCAN+rVV10 levels of a slab (68 atoms): 73 s on 16 vCPUs (Intel Xeon)."]}